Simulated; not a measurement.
{"formula": "BaAl4O7", "space_group": "Pmn2_1", "property": "doping limits", "method": {"name": "r²SCAN supercells of the charged native defects, at one k-point, corrected for their size, and set against HSE06's band edges", "program": "VASP 6.6.1, with our DFT code for the band edges and the permittivity, and pydefect 0.10.1 for the correction", "known_error": "Where two crystals' limits differed by 0.75 eV or more, the one with the lower value had reached the higher measured carrier density in 26 of 26 p-type pairs, mostly against three oxides, and 36 of 47 n-type ones, and in wide gaps the limits can be too hopeful by 0.7 eV or more."}, "notes": ["The limits are from vacancies of Ba, Al and O; interstitial Ba, Al and O; the antisites O on Ba, O on Al, Ba on O, Al on O and Al on Ba. Of the sites of O, only three were calculated. Net charges are in brackets, with any spin. With its electrons paired, each is taken at its usual charges, or, if it has none, at growing charges of both signs, up to one that is too great for it, and beyond 4 only as far as its ions' full charges lead. Unpaired electrons are tried where one of those states has a level for them. A listed state needn't be the defect's stable one anywhere in the gap, and at a high charge may include carriers that the host traps beside it. The supercell has 96 atoms, and its images lie 10.3 Å apart. There, at one mean-value k-point, away from Γ, VASP relaxed 105 defect structures with PBEsol, and then, with r²SCAN, each defect's best at each charge that it held. A relaxation stops, often at its first step in the second functional, once it is predicted to gain under 4 meV more in the first or 8 meV in the second, and that gain is counted. One that runs out of steps may have up to 50 meV left. The size correction (after Kumagai and Oba) uses a static permittivity of 9.0 to 12.8 by axis.", "A limit is the Fermi level at which the first of these native defects costs nothing, and says nothing of whether a dopant dissolves or is shallow.", "The remaining notes are on the crystal's structure and ground state.", "The gap in r²SCAN is typically 20 to 30% too narrow, by our tests."], "caution": "Some of these results are doubtful; see the notes after them.", "values": {"host_band_gap_eV": 6.06, "p_type_limit_above_valence_band_eV": 1.32, "n_type_limit_below_conduction_band_eV": -0.03, "growth_for_these_limits": "the best for each doping", "are_only_lower_bounds": true}, "structure": {"cell": {"a": 12.823, "b": 5.151, "c": 4.902}, "sites": [["Ba", "2a", 0, 0.1774, 0], ["Al", "4b", 0.1188, 0.6794, 0.4802], ["Al", "4b", 0.2495, 0.1781, 0.4708], ["O", "2a", 0, 0.7966, 0.3668], ["O", "4b", 0.1324, 0.735, 0.8288], ["O", "4b", 0.1365, 0.3515, 0.4076], ["O", "4b", 0.2232, 0.8641, 0.3259]], "relaxed_in": "r²SCAN", "starting_structure": "a calculated one from the Alexandria database"}, "ground_state": {"method": "r²SCAN", "program": "our DFT code", "energy_above_hull_meV_per_atom": 38, "magnetic_order": "none"}, "notes_on_the_results": {"notes": ["Aligned by the mean electrostatic potential, HSE06's valence-band top lies 0.82 eV below r²SCAN's, and its conduction-band bottom 0.17 eV above r²SCAN's, whose gap is 5.07 eV with the supercell's settings. The chemical potentials are bounded by the crystal's competing phases, calculated in our DFT code with r²SCAN at 0 K, and by O₂ at 1000 K and 1 bar, with free energies from CODATA and the NIST-JANAF tables. Any lower form of its own formula is ignored. These energies put the crystal 38 meV per atom above its competing phases of other formulas, so it is taken as level with them, which narrows the chemical potentials' range or fixes them.", "p-type limit: 1.32 eV, counted from the valence-band top into the gap. With the Fermi level there, the O vacancy (2+) costs nothing. This is with chemical potentials, counted from the elements at 0 K, of −5.60 eV for Ba, −6.66 eV for Al and −1.10 eV for O, in equilibrium with O₂ gas at 1000 K and 1 bar, solid Ba₂Al₆O₁₁ (structure by analogy) and solid Ba₇Al₆₄O₁₀₃ from the Materials Project.", "In that growth, with the Fermi level at the valence-band top, the formation energies, in the order in which the donors would pin it, are −2.63 eV for the O vacancy (2+), −3.88 eV for Ba on O (4+), −2.22 eV for interstitial Al (3+), −2.29 eV for Al on O (5+), −0.19 eV for interstitial Ba (2+), 0.01 eV for Al on O (4+, spin 1/2), 0.43 eV for Ba on O (3+, spin 1/2), 1.34 eV for interstitial Al (2+, spin 1/2), 2.05 eV for Al on O (3+), 1.70 eV for Al on Ba (+), 5.00 eV for Ba on O (2+), 5.54 eV for Al on O (2+, spin 1/2), 4.98 eV for interstitial Ba (+, spin 1/2), 5.28 eV for O on Al (+), 7.23 eV for O on Ba (+, spin 1/2), 9.82 eV for Al on O (+) and 10.09 eV for Ba on O (+, spin 1/2). For a lower form of Al on O (5+) there is only a rough estimate from PBEsol, by which it would pin the Fermi level later. Around the O vacancy (2+), one Al atom nearby moves 1.1 Å away from the site, and then has 4 O at 1.70 to 1.90 Å, while one other Al atom moves 0.8 Å away from the site.", "n-type limit: −0.03 eV, counted from the conduction-band bottom into the gap, and so inside the band. Only with the Fermi level there would interstitial O (2−) cost nothing. In a gap this wide, the error in that edge leaves it open whether n-type doping is hindered. This is with chemical potentials, counted from the elements at 0 K, of −1.20 eV for Ba, −0.05 eV for Al and −5.50 eV for O, in equilibrium with solid Ba₂Al₆O₁₁ (structure by analogy), solid Ba₇Al₆₄O₁₀₃ from the Materials Project and solid BaAl₄ from the Materials Project. The limit depends on how stable solid Ba₂Al₆O₁₁ really is, for which only a predicted structure was used.", "In that growth, with the Fermi level at the conduction-band bottom, the formation energies, in the order in which the acceptors would pin it, are 0.06 eV for interstitial O (2−), 0.63 eV for the Ba vacancy (2−), 1.27 eV for the Al vacancy (3−), 2.27 eV for O on Al (5−), 3.05 eV for Al on O (3−), 4.76 eV for O on Al (4−, spin 1/2), 4.95 eV for O on Ba (3−, spin 1/2), 3.75 eV for Al on O (2−, spin 1/2), 4.59 eV for the Al vacancy (2−, spin 1/2), 7.18 eV for O on Al (3−), 8.63 eV for Ba on O (3−, spin 1/2), 3.40 eV for interstitial O (−, spin 1/2), 3.70 eV for Al on O (−), 7.66 eV for O on Ba (2−), 7.80 eV for Ba on O (2−), 10.08 eV for O on Al (2−, spin 1/2), 5.15 eV for the Ba vacancy (−, spin 1/2), 7.33 eV for Ba on O (−, spin 1/2), 11.52 eV for O on Ba (−, spin 1/2) and 13.22 eV for O on Al (−). Where a defect costs more at a greater charge, by these energies it never takes that charge with the Fermi level in the gap. For O on Ba (4−) there is only a rough estimate from PBEsol, by which it would pin the Fermi level later. Interstitial O (2−) has 4 Al at 1.88 to 2.58 Å and 1 Ba at 2.76 Å, and one O atom has moved 0.9 Å away from it.", "HSE06 often falls short in a gap this wide. DD-RSH-CAM, a hybrid whose exact exchange follows the crystal's screening in r²SCAN, puts the band edges 8.4 eV apart, by our DFT code and without spin–orbit coupling. In oxides that is often 0.5 eV or more too wide. With its edges in place of HSE06's, the same defects would give a p-type limit of 3.01 eV and an n-type limit of 0.61 eV. That can't be trusted across so large a difference, but the limits from HSE06 are probably too hopeful.", "O on Ba (2+), O on Al (3+), O on Al (2+) and Al on Ba (2+) are left out, since each doesn't hold that charge here, and takes electrons from the valence band or from distant atoms. Ba on O (4−) is left out, since it doesn't hold that charge here, and gives electrons to the conduction band or to distant atoms. Whether a defect holds a charge was tested only in PBEsol or r²SCAN, so a state that is left out might be held with the Fermi level between r²SCAN's band edge and HSE06's. The n-type limit lies beyond r²SCAN's own band edge, so such a state could pin the Fermi level sooner. One of the runs for each of O on Ba (4−) and O on Al (5−) gave no usable energy, so a cheaper form may have been missed. A hole or an electron in a wide orbital that is made of a band's own states is taken to move with that band's edge from r²SCAN to HSE06. The formation energies above include that change, which is 0.82 eV for O on Ba (+, spin 1/2).", "The remaining notes are on the crystal's structure and ground state.", "Another structure of this formula, one built by analogy with a form of SrAl₄O₇, in space group C2/c, lies 21 meV per atom below the crystal."]}, "run_times": {"this_property": ["Our DFT code, r²SCAN single point (24 atoms, 32 k-points): 23 s on 4 vCPUs (AMD EPYC).", "Our DFT code, HSE06 single point (24 atoms, 18 k-points): 61 s on 16 vCPUs (AMD EPYC).", "Our DFT code, r²SCAN single point with band energies (24 atoms, 64 k-points, bands at 4 k-points): 34 s on 4 vCPUs (AMD EPYC).", "Our DFT code, r²SCAN DFPT Γ-point phonons, permittivity and Born charges with their ground state (24 atoms, 32 k-points, further k-points of its own for the field's response): 64 s on 16 vCPUs (AMD EPYC).", "pydefect, finite-size charge corrections, 140 runs: 2 to 4 s each on 4 vCPUs, summing to 5.8 min.", "Our DFT code, r²SCAN DFPT permittivity and Born charges with their ground state (24 atoms, 32 k-points, further k-points of its own for the field's response): 19 s on 16 vCPUs (AMD EPYC).", "Our DFT code, RPA@r²SCAN dielectric matrix at one q-point with its ground state (24 atoms, 4 k-points, 1,351 empty bands, 150 eV screening cutoff): 1.8 min on 16 vCPUs (Intel Xeon).", "Our DFT code, DD-RSH-CAM single point (24 atoms, 18 k-points): 69 s on 16 vCPUs (Intel Xeon).", "Its runs, timed or not, include those on the perfect crystal, and any on an element, but not those behind its hull of competing phases."]}}